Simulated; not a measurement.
{"formula": "Na2NiOsO6", "space_group": "P2_1/c", "property": "effective masses", "method": {"name": "r²SCAN+U without spin–orbit coupling or phonons, as the bare bands' conductivity masses, averaged over each edge's carriers at 300 K", "program": "The DFT code and BoltzTraP2 26.3.1"}, "notes": ["A carrier's mass is the harmonic mean over directions.", "The distance to the next band is the least at one k-point, among the states within 0.1 eV of the edge.", "Spin–orbit coupling on its heavy atoms can change the masses markedly.", "The moments are held in their order, which a real crystal may have lost at 300 K. Another order, even of nearly the same energy, can halve or double a heavy mass.", "These masses can depend strongly on the U, and with the same U two codes differed by a quarter in one of our tests. Real carriers in such a crystal may hop as small polarons, which are left out.", "The remaining notes are on the crystal's structure and ground state.", "In our tests on oxides of divalent Mn or Ni, the gap in r²SCAN with a U was mostly too narrow, by up to 1.8 eV.", "With spin–orbit coupling a gap in r²SCAN+U is usually too narrow, so it needn't be nearer the real one than the gap without.", "r²SCAN+U can choose the wrong magnetic order, or give one to a crystal that really has none."], "caution": "Some of these results are doubtful; see the notes after them.", "structure": {"cell": {"a": 5.304, "b": 5.389, "c": 9.231, "beta": 125.03}, "sites": [["Na", "4e", 0.2405, 0.0409, 0.7493], ["Ni", "2a", 0, 0, 0], ["Os", "2d", 0.5, 0, 0.5], ["O", "4e", 0.1817, 0.1962, 0.4621], ["O", "4e", 0.2671, 0.72, 0.46], ["O", "4e", 0.3385, 0.0163, 0.2621]], "relaxed_in": "r²SCAN+U (U = 2.4 eV on Ni)", "starting_structure": "a calculated one from the Open Quantum Materials Database"}, "values": {"electron_mass_mₑ": 2.7, "electron_masses_by_direction_mₑ": {"at 11° from the normal to the bc plane": 1.8, "along b": 2.6, "at 11° from c": 6.4}, "electron_density_of_states_mass_mₑ": 3.0, "effective_density_of_conduction_states_at_300_K_per_cm3": 1.3e+20, "distance_to_the_next_conduction_band_of_its_spin_eV": 0.0, "hole_mass_mₑ": 3.3, "hole_masses_by_direction_mₑ": {"along a": 2.8, "along b": 2.9, "normal to the ab plane": 4.7}, "hole_density_of_states_mass_mₑ": 5.7, "effective_density_of_valence_states_at_300_K_per_cm3": 3.4e+20, "distance_to_the_next_valence_band_of_its_spin_eV": 0.0}, "ground_state": {"method": "r²SCAN+U", "program": "dft", "energy_above_hull_meV_per_atom": 8, "magnetic_order": "antiferromagnetic"}, "notes_on_the_results": {"notes": ["Two bands of one spin meet at the valence top, to within 5 meV.", "The magnetic cell is twice as large as the crystal's primitive cell. That folds the bands, so the next band can be the same one, brought from another wavevector.", "The remaining notes are on the crystal's structure and ground state.", "The ground state's band edges weren't searched for again with spin–orbit coupling, so its gap with that may be too wide."], "on_the_method": {"known_error": "We have no test on magnets or on bands as narrow as its holes', whose masses depend strongly on the functional and the U, and whose real carriers often hop as small polarons."}}, "run_times": {"this_property": ["r²SCAN+U single point with band energies, 7 runs (40 atoms, 96 k-points, spin-polarised): from 2.3 min (bands at 39 k-points) to 8.1 min (bands at 273 k-points) on 16 vCPUs (Intel Xeon), summing to 32 min.", "BoltzTraP2, band interpolation and Boltzmann transport (40 atoms, 40 bands, 536 irreducible k-points): 10 s on 4 vCPUs (Intel Xeon).", "Together these used 8.5 vCPU-hours."]}}